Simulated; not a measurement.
{"subject": "Diffusion of Bi along the coincidence interface of Rh(111) with β-Si3N4(0001)", "series": ["Solutes and the host's own atoms diffusing along the coincidence interface of Rh(111) with β-Si3N4(0001), in which the moving element changes", "Diffusion of Bi along interfaces of Rh (fcc), in which the liner or cap changes"], "method": "Plane-wave PAW r²SCAN, at a cutoff of 510 eV, with no spin–orbit coupling, zero-point energy, tunnelling or entropy. The periodic cell has 293 sites and one defect, 13.4 Å from its images. Its size is fixed, as are the atoms at its second interface, 10.7 Å away through the Rh and 12.0 Å on the other side. The perfect crystal's cell has 108 sites, and meshes that are about as dense. A learned potential proposed the defect's forms and the hops between them, some of several atoms at once, from 4.4 Å into the Rh, where heights are negative, to 1.0 Å beyond the interface. The guest wasn't tried on the sites of the Si3N4 or inside that, where it may lie lower. An optimiser of ours then relaxed on r²SCAN's forces the forms that might be lowest, and the forms and saddles of the lowest routes, aiming at 0.03 eV/Å, on 2 k-points and with a Gaussian smearing of 0.25 eV. Those runs had no spin. It passed by those of the host's hops that the potential, corrected by the case's DFT results, put about 0.3 eV or more under their route's top. For some lesser hop it found only a path that stays under the route's top, and no saddle. Hops in which atoms pass from site to site in a ring round the cell were left out. Each relaxed hop was traced from end to end, in steps that move no atom by more than about 1 Å, so a short one may have no points but its ends and its top. No frequencies were calculated. Each energy is a single point on 19 k-points, with a search for lower electronic states, extrapolated from a smearing of 0.15 eV. There the program solves a few k-points and interpolates to the rest, and the search's trials take a coarser mesh. The other methods are such single points on r²SCAN's deciding structures, on 19 k-points, scaled to their own volume of Rh: PBEsol (480 eV, lengths × 0.9943) and RPBE (480 eV, lengths × 1.0142). Lengths, charges and moments are r²SCAN's. A route is a chain of hops that carries Bi on without end, at least partly along the named direction, and its migration barrier is its highest point over that defect's lowest form. A guest and its vacancy or extra atom travel together, within about half the cell's width, so routes on which they part are left out. Each activation energy counts from the lowest state in its own cell, so where the interface binds the mover it can have a higher one than the crystal and still carry more. An activation energy adds the cost of forming that defect from the lowest state of Bi in the same cell, with the host's atoms taken from or given to the perfect crystal.", "known_errors": "In random cases without a gap, a second search, twice as hard and on another potential, changed the easiest direction's value by 0.03 eV on average (2% of the mean value), and by over 0.1 eV in 4 of 32, and the other direction's by 0.02 eV on average (1% of the mean value), and by over 0.1 eV in 3 of 32. In tests, mostly of metals' grain boundaries, a new search in a cell of about twice the area changed the easiest direction's value by 0.15 eV on average (8% of the mean value), and by over 0.1 eV in 7 of 12, and the other direction's by 0.13 eV on average (6% of the mean value), and by over 0.1 eV in 3 of 11. One ordered boundary or interface at 0 K isn't a real one, which is more disordered and has many routes.", "lab_check": "This sort missed its lab check, of activation energies along wires' interfaces. Differences between liners or caps were off by 0.39 eV, or 128% of their measured size. Real liners and caps are often amorphous, and ours are crystals.", "clean_interface": {"method": "r²SCAN", "surface_cells_of_wire_and_partner": [25, 3], "angle_between_their_shortest_lattice_vectors_deg": 30.0, "wire_strain_percent": 0, "partner_principal_strains_percent": [2.0, 2.0], "wire_thickness_A": 10.7, "partner_thickness_A": 12.0, "wire_atoms_in_a_full_layer": 25, "wire_atoms_added_at_the_interface": 0, "wires_outer_layers": [{"atoms": 25, "spacing_from_the_partners_first_layer_A": 1.95}], "pairs_across_the_interface": {"Rh-N": {"shortest_A": 2.08, "within_2.56_A": {"pairs_per_nm2": 11.5, "mean_A": 2.2}}, "Rh-Si": {"shortest_A": 2.26, "within_3.04_A": {"pairs_per_nm2": 19.2, "mean_A": 2.67}}}, "work_of_separation_J_m2": 2.5, "work_of_parting_one_layer_within_the_wire_J_m2": 3.88, "found_by": "learned potentials' searches over translations and the number of the wire's atoms, with the lowest forms relaxed in r²SCAN. The orientation and termination were chosen, and the interface was kept sharp."}, "doubts": ["Some of these results are doubtful; see the notes after them."], "in_the_perfect_crystal": [{"defect": "Bi on a site", "searched": {"PET-MAD": {"starts": 5, "forms": 1}, "r²SCAN": {"forms": 1}}, "forms": [{"form": "A", "Bi": {"neighbours_A": {"Rh": [2.76, 2.76, 2.76, 2.76, 2.76, 2.76, 2.76, 2.76, 2.76, 2.76, 2.76, 2.76]}, "next_atom_beyond_those_A": 3.8, "Voronoi_volume_A3": 14.8, "from_the_nearest_Rh_site_A": 0.0, "Bader_charge_e": 0.69}, "over_the_lowest_form_eV": {"r²SCAN": 0.0}}], "lowest_form_over_the_lowest_state_of_Bi_here_eV": {"r²SCAN": 0.0, "PBEsol": 0.0, "RPBE": 0.0}}, {"defect": "Bi in place of Rh, with one Rh vacancy", "searched": {"PET-MAD": {"starts": 20, "forms": 4, "paths": 8}, "r²SCAN": {"forms": 2, "paths": 2}}, "forms": [{"form": "A", "Bi": {"neighbours_A": {"Rh": [2.68, 2.68, 2.68, 2.68, 2.76, 2.76, 2.84, 2.84, 2.84, 2.84, 2.91]}, "next_atom_beyond_those_A": 3.63, "Voronoi_volume_A3": 16.4, "from_the_nearest_Rh_site_A": 0.2, "Bader_charge_e": 0.67}, "emptiest_Rh_site_before_it_was_emptied": {"neighbours_A": {"Rh": [2.69, 2.69, 2.69, 2.69, 2.69, 2.69, 2.69, 2.69, 2.69, 2.69, 2.69, 2.69]}, "next_atom_beyond_those_A": 3.8, "Voronoi_volume_A3": 13.7}, "nearest_atom_to_that_site_now_A": 2.48, "Bi_to_that_A": 2.48, "over_the_lowest_form_eV": {"r²SCAN": 0.0}}, {"form": "B", "Bi": {"neighbours_A": {"Rh": [2.75, 2.75, 2.75, 2.75, 2.75, 2.76, 2.76, 2.77, 2.77, 2.77, 2.78, 2.78]}, "next_atom_beyond_those_A": 3.79, "Voronoi_volume_A3": 14.9, "from_the_nearest_Rh_site_A": 0.01, "Bader_charge_e": 0.67}, "emptiest_Rh_site_before_it_was_emptied": {"neighbours_A": {"Rh": [2.69, 2.69, 2.69, 2.69, 2.69, 2.69, 2.69, 2.69, 2.69, 2.69, 2.69, 2.69]}, "next_atom_beyond_those_A": 3.8, "Voronoi_volume_A3": 13.7}, "nearest_atom_to_that_site_now_A": 2.59, "Bi_to_that_A": 4.64, "over_the_lowest_form_eV": {"r²SCAN": 0.57}}], "lowest_form_over_the_lowest_state_of_Bi_here_eV": {"r²SCAN": 1.2, "PBEsol": 1.4, "RPBE": 1.12}, "main_hops": [{"hop": 1, "between_forms": ["A", "A"], "atoms_that_move_A": [["Bi", 2.28]], "Bi_at_the_top": {"neighbours_A": {"Rh": [2.52, 2.52, 2.52, 2.52]}, "next_atom_beyond_those_A": 3.0, "Voronoi_volume_A3": 18.2, "Bader_charge_e": 0.77}, "top_over_its_two_ends_eV": {"r²SCAN": [0.74, 0.74]}, "top_over_the_lowest_form_eV": {"r²SCAN": 0.74}}, {"hop": 2, "between_forms": ["A", "B"], "atoms_that_move_A": [["Rh", 2.56]], "Rh_at_the_top": {"neighbours_A": {"Rh": [2.45, 2.46, 2.47, 2.49]}, "next_atom_beyond_those_A": 2.84, "Voronoi_volume_A3": 17.2, "Bader_charge_e": 0.05}, "top_over_its_two_ends_eV": {"r²SCAN": [1.98, 1.41]}, "top_over_the_lowest_form_eV": {"r²SCAN": 1.98}}], "lowest_route_in_any_direction": {"hops_in_a_repeat": 7, "repeat_A": 2.69, "highest_hop": 2, "migration_barrier_eV": {"r²SCAN": 1.98, "PBEsol": 2.11, "RPBE": 1.82}}}, {"defect": "Bi as an interstitial, or on a site beside an interstitial Rh atom", "not_calculated": "The learned potential put this defect's forms, and any routes that it found, over 1 eV above another's."}], "at_the_interface": [{"defect": "Bi on a site", "searched": {"PET-MAD": {"starts": 34, "forms": 19}, "r²SCAN": {"forms": 3}}, "forms": [{"form": "A", "Bi": {"height_A": -0.91, "neighbours_A": {"Rh": [2.61, 2.61, 2.61, 2.81, 2.82, 2.82, 2.84, 2.84, 2.84], "N": [3.11, 3.16, 3.16, 3.16]}, "next_atom_beyond_those_A": 3.68, "Voronoi_volume_A3": 16.3, "from_the_nearest_Rh_site_A": 0.15, "Bader_charge_e": 0.75}, "over_the_lowest_form_eV": {"r²SCAN": 0.0}}], "lowest_form_over_the_lowest_state_of_Bi_here_eV": {"r²SCAN": 0.0, "PBEsol": 0.0, "RPBE": 0.0}}, {"defect": "Bi in place of Rh, with one Rh vacancy", "searched": {"PET-MAD": {"starts": 292, "forms": 259, "paths": 295}, "r²SCAN": {"forms": 16, "paths": 10, "further_tops_looked_at": 2}}, "forms": [{"form": "A", "Bi": {"height_A": -0.87, "neighbours_A": {"Rh": [2.64, 2.67, 2.69, 2.7, 2.7, 2.85, 2.99, 3.17], "N": [2.89, 3.13, 3.14]}, "next_atom_beyond_those_A": 3.4, "Voronoi_volume_A3": 18.0, "from_the_nearest_Rh_site_A": 0.43, "Bader_charge_e": 0.77}, "emptiest_Rh_site_before_it_was_emptied": {"height_A": -0.85, "neighbours_A": {"N": [2.32, 2.78], "Si": [2.41, 2.8], "Rh": [2.55, 2.63, 2.66, 2.68, 2.71, 2.77, 2.85, 2.88, 2.94]}, "next_atom_beyond_those_A": 3.52, "Voronoi_volume_A3": 13.5}, "nearest_atom_to_that_site_now_A": 2.16, "Bi_to_that_A": 2.16, "over_the_lowest_form_eV": {"r²SCAN": 0.0}}, {"form": "B", "Bi": {"height_A": -0.82, "neighbours_A": {"N": [2.21]}, "next_atom_beyond_those_A": 2.67, "Voronoi_volume_A3": 17.3, "from_the_nearest_Rh_site_A": 0.14, "Bader_charge_e": 0.89}, "emptiest_Rh_site_before_it_was_emptied": {"height_A": -0.9, "neighbours_A": {"N": [2.47], "Si": [2.49], "Rh": [2.64, 2.64, 2.67, 2.71, 2.71, 2.73, 2.74, 2.78, 2.81]}, "next_atom_beyond_those_A": 3.33, "Voronoi_volume_A3": 15.0}, "nearest_atom_to_that_site_now_A": 2.55, "Bi_to_that_A": 2.55, "over_the_lowest_form_eV": {"r²SCAN": 0.8}}, {"form": "C", "Bi": {"height_A": -0.98, "neighbours_A": {"Rh": [2.62, 2.65, 2.69, 2.71, 2.76, 2.76, 2.79, 2.84], "N": [2.69], "Si": [2.9]}, "next_atom_beyond_those_A": 3.41, "Voronoi_volume_A3": 17.2, "from_the_nearest_Rh_site_A": 0.19, "Bader_charge_e": 0.72}, "emptiest_Rh_site_before_it_was_emptied": {"height_A": -1.06, "neighbours_A": {"N": [2.18], "Si": [2.34]}, "next_atom_beyond_those_A": 2.64, "Voronoi_volume_A3": 13.1}, "nearest_atom_to_that_site_now_A": 2.13, "Bi_to_that_A": 2.95, "over_the_lowest_form_eV": {"r²SCAN": 0.97}}, {"form": "D", "Bi": {"height_A": -0.86, "neighbours_A": {"N": [2.39], "Rh": [2.59, 2.72, 2.77, 2.86, 2.88, 2.93, 2.97, 3.07], "Si": [2.83]}, "next_atom_beyond_those_A": 3.48, "Voronoi_volume_A3": 18.1, "from_the_nearest_Rh_site_A": 0.34, "Bader_charge_e": 0.84}, "emptiest_Rh_site_before_it_was_emptied": {"height_A": -0.9, "neighbours_A": {"N": [2.08]}, "next_atom_beyond_those_A": 2.64, "Voronoi_volume_A3": 14.3}, "nearest_atom_to_that_site_now_A": 2.28, "Bi_to_that_A": 2.33, "over_the_lowest_form_eV": {"r²SCAN": 1.82}}, {"form": "E", "Bi": {"height_A": -0.95, "neighbours_A": {"Rh": [2.63, 2.73, 2.74, 2.77, 2.8, 2.83, 2.89, 2.93], "N": [2.76], "Si": [2.85]}, "next_atom_beyond_those_A": 3.24, "Voronoi_volume_A3": 17.7, "from_the_nearest_Rh_site_A": 0.14, "Bader_charge_e": 0.69}, "emptiest_Rh_site_before_it_was_emptied": {"height_A": -1.17, "neighbours_A": {"Si": [2.26], "Rh": [2.57, 2.58, 2.63, 2.64, 2.65, 2.67, 2.67, 2.68, 2.88]}, "next_atom_beyond_those_A": 3.03, "Voronoi_volume_A3": 13.5}, "nearest_atom_to_that_site_now_A": 1.78, "Bi_to_that_A": 4.59, "host_atoms_well_off_their_sites": 1, "over_the_lowest_form_eV": {"r²SCAN": 2.32}}], "lowest_form_over_the_lowest_state_of_Bi_here_eV": {"r²SCAN": 0.04, "PBEsol": 0.14, "RPBE": 0.05}, "main_hops": [{"hop": 1, "between_forms": ["B", "D"], "atoms_that_move_A": [["Bi", 2.24]], "Bi_at_the_top": {"height_A": -0.89, "neighbours_A": {"N": [2.18], "Rh": [2.48, 2.61, 2.64], "Si": [2.86]}, "next_atom_beyond_those_A": 3.05, "Voronoi_volume_A3": 19.4, "Bader_charge_e": 0.99}, "top_over_its_two_ends_eV": {"r²SCAN": [1.35, 0.33]}, "top_over_the_lowest_form_eV": {"r²SCAN": 2.15}}, {"hop": 2, "between_forms": ["E", "D"], "atoms_that_move_A": [["Rh", 1.71]], "Rh_at_the_top": {"height_A": -0.82, "neighbours_A": {"Si": [2.25], "Rh": [2.57, 2.59, 2.64], "N": [2.61]}, "next_atom_beyond_those_A": 2.92, "Voronoi_volume_A3": 16.8, "Bader_charge_e": -0.39}, "top_over_its_two_ends_eV": {"r²SCAN": [0.36, 0.85]}, "top_over_the_lowest_form_eV": {"r²SCAN": 2.67}}, {"hop": 3, "between_forms": ["E", "C"], "atoms_that_move_A": [["Rh", 2.79], ["Rh", 1.11]], "Rh_at_the_top": {"height_A": -0.96, "neighbours_A": {"N": [2.18], "Si": [2.29, 2.73], "Rh": [2.49, 2.52, 2.59]}, "next_atom_beyond_those_A": 2.91, "Voronoi_volume_A3": 15.8, "Bader_charge_e": -0.21}, "top_over_its_two_ends_eV": {"r²SCAN": [0.36, 1.71]}, "top_over_the_lowest_form_eV": {"r²SCAN": 2.68}}, {"hop": 4, "between_forms": ["one that isn't listed", "one that isn't listed"], "atoms_that_move_A": [["Rh", 2.1]], "Rh_at_the_top": {"height_A": -0.97, "neighbours_A": {"Si": [2.29], "Rh": [2.43, 2.61, 2.78], "Bi": [2.57], "N": [2.74, 2.95]}, "next_atom_beyond_those_A": 3.01, "Voronoi_volume_A3": 16.7, "Bader_charge_e": -0.43}, "top_over_the_lowest_form_eV": {"r²SCAN": 2.71}}], "lowest_route_along_[-101]": {"hops_in_a_repeat": 24, "repeat_A": {"[-101]": 6.72, "[1-21]": 11.64}, "highest_hop": 4, "migration_barrier_eV": {"r²SCAN": 2.71, "PBEsol": 2.83, "RPBE": 2.5}}, "lowest_route_along_[1-21]": {"hops_in_a_repeat": 24, "repeat_A": {"[-101]": 6.72, "[1-21]": 11.64}, "highest_hop": 4, "migration_barrier_eV": {"r²SCAN": 2.71, "PBEsol": 2.83, "RPBE": 2.5}}}, {"defect": "Bi as an interstitial, or on a site beside an interstitial Rh atom", "searched": {"PET-MAD": {"starts": 270, "forms": 138, "paths": 1090}, "r²SCAN": {"forms": 26, "paths": 10, "further_tops_looked_at": 14}}, "forms": [{"form": "A", "Bi": {"height_A": -0.93, "neighbours_A": {"Rh": [2.62, 2.62, 2.63, 2.77, 2.78, 2.8, 2.82, 2.85, 2.86], "N": [3.1, 3.15, 3.16, 3.17]}, "next_atom_beyond_those_A": 3.68, "Voronoi_volume_A3": 16.3, "from_the_nearest_Rh_site_A": 0.14, "Bader_charge_e": 0.74}, "Rh_atom_farthest_off_a_site": {"height_A": 0.99, "neighbours_A": {"N": [2.0, 2.17, 2.18]}, "next_atom_beyond_those_A": 2.45, "Voronoi_volume_A3": 14.0, "from_the_nearest_Rh_site_A": 2.4}, "Bi_to_that_A": 4.88, "host_atoms_well_off_their_sites": 2, "over_the_lowest_form_eV": {"r²SCAN": 0.0}}, {"form": "B", "Bi": {"height_A": -0.78, "neighbours_A": {"N": [2.29], "Rh": [2.68, 2.69, 2.72, 2.75, 2.82, 2.9, 2.95, 2.97, 2.99]}, "next_atom_beyond_those_A": 3.19, "Voronoi_volume_A3": 16.3, "from_the_nearest_Rh_site_A": 0.15, "Bader_charge_e": 0.88}, "Rh_atom_farthest_off_a_site": {"height_A": 1.2, "neighbours_A": {"N": [2.08, 2.21, 2.25], "Si": [2.32, 2.67], "Rh": [2.51]}, "next_atom_beyond_those_A": 2.82, "Voronoi_volume_A3": 14.4, "from_the_nearest_Rh_site_A": 2.2}, "Bi_to_that_A": 3.78, "host_atoms_well_off_their_sites": 1, "over_the_lowest_form_eV": {"r²SCAN": 0.92}}], "lowest_form_over_the_lowest_state_of_Bi_here_eV": {"r²SCAN": 0.54, "PBEsol": 0.52, "RPBE": 0.58}, "main_hops": [{"hop": 1, "between_forms": ["B", "B"], "atoms_that_move_A": [["Rh", 2.73], ["Rh", 2.64], ["Bi", 2.56], ["Rh", 2.25], ["Rh", 2.23]], "Bi_at_the_top": {"height_A": -0.72, "neighbours_A": {"Rh": [2.5, 2.58, 2.62, 2.64, 2.77, 3.08], "N": [2.97, 3.03]}, "next_atom_beyond_those_A": 3.22, "Voronoi_volume_A3": 17.9, "Bader_charge_e": 0.8}, "top_over_its_two_ends_eV": {"r²SCAN": [3.43, 3.43]}, "top_over_the_lowest_form_eV": {"r²SCAN": 4.35}}], "lowest_route_along_[-101]": {"hops_in_a_repeat": 15, "repeat_A": {"[-101]": 13.44, "[1-21]": 0.0}, "highest_hop": 1, "migration_barrier_eV": {"r²SCAN": 4.35, "PBEsol": 4.68, "RPBE": 4.02}}, "lowest_route_along_[1-21]": {"hops_in_a_repeat": 15, "repeat_A": {"[-101]": 6.72, "[1-21]": 11.64}, "highest_hop": 1, "migration_barrier_eV": {"r²SCAN": 4.35, "PBEsol": 4.68, "RPBE": 4.02}}}], "result": {"in the perfect crystal": {"carried_in_r²SCAN_by": "Bi in place of Rh, with one Rh vacancy", "activation_energy_eV": {"r²SCAN": 3.18, "PBEsol": 3.51, "RPBE": 2.94}}, "along [-101]": {"carried_in_r²SCAN_by": "Bi in place of Rh, with one Rh vacancy", "activation_energy_eV": {"r²SCAN": 2.75, "PBEsol": 2.97, "RPBE": 2.55}}, "along [1-21]": {"carried_in_r²SCAN_by": "Bi in place of Rh, with one Rh vacancy", "activation_energy_eV": {"r²SCAN": 2.75, "PBEsol": 2.97, "RPBE": 2.55}}, "segregation_energy_eV_negative_if_bound": {"r²SCAN": -1.14, "PBEsol": -1.2, "RPBE": -1.11}, "easiest_top_over_the_lowest_state_in_the_perfect_crystal_eV": {"r²SCAN": 1.61, "PBEsol": 1.77, "RPBE": 1.44}, "easiest_direction_less_the_perfect_crystal_eV": {"r²SCAN": -0.43, "PBEsol": -0.54, "RPBE": -0.39}, "agreement": "The methods agree on the sign. In r²SCAN, PBEsol and RPBE the activation energy is lower along the interface. They span 0.15 eV, or 28% of the largest.", "with_the_segregation_energy_counted": {"about": "That difference plus the segregation energy is the change in the activation energy of the flux of Bi, while it's dilute and in equilibrium with the perfect crystal. A strongly bound one soon fills its sites, and then gains less.", "easiest_direction_less_the_perfect_crystal_eV": {"r²SCAN": -1.57, "PBEsol": -1.74, "RPBE": -1.5}, "agreement": "The methods agree on the sign. In r²SCAN, PBEsol and RPBE that flux has a lower activation energy along the interface. They span 0.24 eV, or 14% of the largest."}, "log10_rates": {"about": "The common logarithm of (kT/h) exp(−E/kT), per second, with that activation energy as E. The prefactor is assumed, and entropies and correlation are left out, so it may be off by a few powers of ten.", "at_100_C": {"easiest direction": {"r²SCAN": -24.3, "PBEsol": -27.2, "RPBE": -21.5, "spread": 5.7}, "perfect crystal": {"r²SCAN": -30.1, "PBEsol": -34.5, "RPBE": -26.8, "spread": 7.7}}, "at_400_C": {"easiest direction": {"r²SCAN": -7.4, "PBEsol": -9.1, "RPBE": -5.9, "spread": 3.2}, "perfect crystal": {"r²SCAN": -10.7, "PBEsol": -13.1, "RPBE": -8.9, "spread": 4.2}}}}, "structures": {"of": "Bi in place of Rh, with one Rh vacancy, at the interface, relaxed in r²SCAN", "cell_A": [[13.4368, 0.0, 0.0], [-6.7184, 11.6366, 0.0], [0.0, 0.0, 22.7301]], "interface_at_z_A": 11.37, "symbols": "Si Si Si N N N N Si Si Si N N N N Si Si Si N N N N Si Si Si N N N N Si Si Si N N N N Si Si Si N N N N Rh Rh Rh Rh Rh Rh Rh Rh Rh Rh Rh Rh Rh Rh Rh Rh Rh Rh Rh Rh Rh Rh Rh Rh Rh Si Si Si N N N N Si Si Si N N N N Si Si Si N N N N Si Si Si N N N N Si Si Si N N N N Si Si Si N N N N Si Si Si N N N N Si Si Si N N N N Si Si Si N N N N Si Si Si N N N N Si Si Si N N N N Si Si Si N N N N Si Si Si N N N N Si Si Si N N N N Si Si Si N N N N Si Si Si N N N N Si Si Si N N N N Si Si Si N N N N Rh Rh Rh Rh Rh Rh Rh Rh Rh Rh Rh Rh Rh Rh Rh Rh Rh Rh Rh Rh Rh Rh Rh Rh Rh Rh Rh Rh Rh Rh Rh Rh Rh Rh Rh Rh Rh Rh Rh Rh Rh Rh Rh Rh Rh Rh Rh Rh Rh Rh Rh Rh Rh Rh Rh Rh Rh Rh Rh Rh Rh Rh Rh Rh Rh Rh Rh Rh Rh Rh Rh Rh Rh Rh Rh Rh Rh Rh Rh Rh Rh Rh Rh Rh Rh Rh Rh Rh Rh Rh Rh Rh Rh Rh Rh Rh Rh Rh Bi", "lowest_form_A": [[5.54, 6.32, 21.01], [5.15, 9.35, 21.0], [2.75, 7.55, 20.96], [4.5, 7.74, 21.07], [11.21, 1.06, 20.9], [6.91, 1.42, 20.9], [2.03, 9.16, 20.9], [-1.2, 10.26, 21.0], [5.16, 1.6, 20.96], [-4.02, 11.43, 21.01], [-2.27, 11.63, 21.07], [4.49, 4.95, 20.89], [0.19, 5.29, 20.89], [2.04, 1.4, 20.89], [-1.2, 2.49, 20.96], [-1.53, 5.52, 21.01], [9.48, 3.67, 21.0], [-2.23, 3.91, 21.07], [-2.25, 8.87, 20.9], [6.88, 9.14, 20.9], [8.8, 5.27, 20.9], [7.87, 1.4, 22.33], [1.57, 10.0, 22.33], [10.71, 0.25, 22.33], [8.96, 0.0, 22.29], [2.17, 6.68, 22.28], [6.59, 6.1, 22.42], [4.6, 10.22, 22.42], [1.18, 5.32, 22.3], [1.52, 2.25, 22.3], [4.01, 4.08, 22.3], [2.24, 3.88, 22.2], [-4.73, 10.64, 22.42], [-0.17, 10.3, 22.42], [4.7, 2.54, 22.28], [7.78, 9.15, 22.37], [8.34, 6.04, 22.37], [-2.68, 8.09, 22.37], [-4.48, 7.76, 22.28], [9.01, 2.75, 22.42], [-0.16, 2.42, 22.28], [-1.86, 6.54, 22.42], [-5.71, 11.63, 1.37], [-0.47, 2.35, 1.54], [-1.8, 4.59, 1.66], [-3.11, 6.84, 1.65], [-4.36, 9.4, 1.65], [3.65, 0.03, 1.66], [2.27, 2.32, 1.72], [0.87, 4.64, 1.72], [-0.51, 6.89, 1.37], [-1.77, 9.26, 1.48], [-0.43, 11.61, 1.4], [4.92, 2.31, 1.54], [3.58, 4.69, 1.72], [2.26, 6.99, 1.54], [0.9, 9.22, 1.62], [8.96, 0.0, 1.68], [7.53, 2.38, 1.62], [6.22, 4.76, 1.37], [4.87, 7.02, 1.66], [3.6, 9.34, 1.4], [11.73, 0.05, 1.62], [10.27, 2.33, 1.4], [8.9, 4.66, 1.48], [7.47, 7.04, 1.65], [6.3, 9.36, 1.48], [5.61, 6.37, 12.33], [5.22, 9.51, 12.33], [2.82, 7.52, 12.36], [4.6, 7.84, 12.38], [11.24, 1.24, 12.4], [6.8, 1.42, 12.38], [2.15, 9.09, 12.38], [-1.19, 10.26, 12.3], [5.14, 1.79, 12.31], [-4.05, 11.51, 12.28], [-2.28, 11.74, 12.24], [4.5, 5.03, 12.32], [0.13, 5.3, 12.28], [1.9, 1.38, 12.35], [-1.22, 2.62, 12.39], [-1.6, 5.6, 12.32], [9.29, 3.77, 12.34], [11.06, 3.99, 12.39], [-2.2, 8.86, 12.3], [6.95, 9.34, 12.25], [8.69, 5.37, 12.33], [7.88, 1.43, 13.68], [1.56, 10.05, 13.66], [10.69, 0.28, 13.68], [8.95, 0.04, 13.61], [2.25, 6.68, 13.77], [6.52, 6.39, 13.8], [4.72, 10.32, 13.76], [1.17, 5.3, 13.68], [1.49, 2.3, 13.72], [3.95, 4.14, 13.72], [2.22, 3.9, 13.6], [-4.45, 10.64, 13.75], [-0.2, 10.24, 13.72], [4.64, 2.54, 13.79], [7.95, 9.26, 13.68], [8.24, 6.24, 13.74], [-2.74, 8.01, 13.71], [-4.48, 7.83, 13.67], [8.87, 2.88, 13.76], [-0.22, 2.59, 13.81], [-2.04, 6.42, 13.78], [5.5, 6.39, 15.21], [5.19, 9.42, 15.18], [2.71, 7.61, 15.18], [4.46, 7.81, 15.16], [11.18, 1.08, 15.18], [6.93, 1.45, 15.16], [1.99, 9.21, 15.15], [-1.2, 10.26, 15.17], [5.19, 1.65, 15.18], [-3.98, 11.49, 15.18], [4.48, 0.04, 15.14], [4.47, 4.96, 15.18], [0.21, 5.35, 15.15], [1.99, 1.45, 15.17], [-1.23, 2.51, 15.21], [-1.55, 5.53, 15.19], [9.42, 3.73, 15.18], [11.17, 3.92, 15.17], [-2.23, 8.83, 15.17], [6.94, 9.25, 15.14], [8.72, 5.35, 15.18], [7.91, 1.44, 16.6], [1.52, 10.06, 16.59], [10.7, 0.22, 16.6], [8.95, 0.03, 16.59], [2.22, 6.76, 16.62], [6.49, 6.36, 16.65], [4.71, 10.25, 16.63], [1.19, 5.33, 16.6], [1.52, 2.3, 16.61], [3.98, 4.1, 16.61], [2.23, 3.91, 16.59], [-4.49, 10.64, 16.62], [-0.23, 10.23, 16.62], [4.71, 2.5, 16.62], [7.92, 9.21, 16.59], [8.24, 6.18, 16.62], [-2.74, 7.98, 16.61], [-4.49, 7.79, 16.6], [8.93, 2.88, 16.62], [-0.24, 2.48, 16.64], [-2.01, 6.38, 16.64], [5.52, 6.36, 18.1], [5.18, 9.39, 18.07], [2.72, 7.59, 18.06], [4.47, 7.78, 18.09], [11.2, 1.05, 18.05], [6.94, 1.46, 18.04], [1.99, 9.19, 18.04], [-1.2, 10.24, 18.07], [5.18, 1.63, 18.06], [-4.0, 11.46, 18.08], [4.47, 0.02, 18.08], [4.49, 4.93, 18.05], [0.21, 5.34, 18.04], [1.99, 1.43, 18.05], [-1.21, 2.48, 18.07], [-1.54, 5.51, 18.08], [9.44, 3.71, 18.08], [-2.25, 3.9, 18.09], [-2.23, 8.81, 18.06], [6.93, 9.22, 18.04], [8.72, 5.31, 18.05], [7.92, 1.43, 19.48], [1.52, 10.04, 19.48], [10.7, 0.19, 19.48], [8.95, 0.01, 19.51], [2.23, 6.74, 19.49], [6.51, 6.33, 19.54], [4.7, 10.22, 19.53], [1.2, 5.32, 19.47], [1.52, 2.28, 19.48], [3.99, 4.07, 19.48], [2.24, 3.89, 19.49], [-4.5, 10.61, 19.53], [-0.23, 10.23, 19.52], [4.7, 2.47, 19.5], [7.91, 9.18, 19.49], [8.26, 6.16, 19.5], [-2.74, 7.97, 19.49], [-4.48, 7.77, 19.51], [8.96, 2.85, 19.52], [-0.23, 2.46, 19.5], [-2.01, 6.37, 19.54], [-4.47, 10.86, 3.78], [0.88, 1.52, 3.76], [-0.46, 3.82, 3.83], [-1.77, 6.17, 3.79], [-3.1, 8.5, 3.75], [-1.77, 10.85, 3.8], [3.63, 1.54, 3.82], [2.24, 3.86, 3.88], [0.89, 6.21, 3.76], [-0.44, 8.5, 3.8], [0.89, 10.84, 3.79], [6.29, 1.52, 3.69], [4.95, 3.86, 3.76], [3.56, 6.24, 3.82], [2.25, 8.54, 3.69], [3.6, 10.84, 3.8], [8.96, 1.55, 3.8], [7.6, 3.86, 3.82], [6.25, 6.19, 3.8], [4.91, 8.54, 3.8], [6.28, 10.85, 3.81], [11.62, 1.54, 3.69], [10.3, 3.84, 3.8], [8.93, 6.17, 3.75], [7.61, 8.56, 3.75], [-3.13, 10.04, 5.95], [2.23, 0.75, 5.92], [0.88, 3.08, 6.02], [-0.44, 5.42, 5.94], [-1.78, 7.73, 5.96], [-0.46, 10.06, 5.98], [4.95, 0.76, 5.97], [3.6, 3.06, 6.02], [2.26, 5.42, 6.02], [0.91, 7.74, 5.98], [2.23, 10.06, 5.96], [7.63, 0.76, 5.95], [6.28, 3.06, 5.98], [4.94, 5.39, 5.93], [3.57, 7.75, 5.99], [4.94, 10.05, 6.0], [10.32, 0.74, 5.95], [8.98, 3.09, 5.99], [7.62, 5.4, 5.96], [6.28, 7.74, 5.96], [-5.82, 10.06, 5.96], [12.98, 0.76, 5.99], [11.66, 3.05, 6.0], [10.3, 5.41, 5.96], [-4.48, 7.73, 5.88], [-1.82, 9.3, 8.17], [3.54, -0.02, 8.08], [2.26, 2.24, 8.15], [0.91, 4.64, 8.16], [-0.42, 6.97, 8.13], [0.85, 9.29, 8.17], [6.29, 0.01, 8.13], [4.95, 2.3, 8.25], [3.62, 4.62, 8.14], [2.24, 6.92, 8.28], [3.56, 9.25, 8.16], [8.98, -0.03, 8.13], [7.67, 2.33, 8.16], [6.28, 4.59, 8.14], [4.93, 6.9, 8.1], [6.28, 9.24, 8.18], [4.96, 11.55, 8.22], [10.36, 2.28, 8.16], [9.0, 4.64, 8.18], [7.65, 6.96, 8.14], [-4.47, 9.23, 8.12], [0.88, -0.03, 8.15], [-0.41, 2.3, 8.28], [-1.74, 4.64, 8.1], [-3.18, 6.98, 8.13], [-0.51, 8.58, 10.42], [-1.85, 11.06, 10.23], [0.79, 6.26, 10.5], [2.12, 8.57, 10.36], [0.88, 10.85, 10.31], [6.48, 1.54, 10.33], [5.05, 3.75, 10.68], [3.49, 6.03, 10.55], [4.82, 8.35, 10.29], [3.58, 10.76, 10.35], [9.06, 1.5, 10.31], [7.72, 3.83, 10.4], [6.34, 6.13, 10.2], [7.6, 8.44, 10.46], [6.28, 10.71, 10.5], [11.65, 1.38, 10.38], [10.49, 3.82, 10.31], [8.98, 6.19, 10.47], [-3.14, 8.55, 10.48], [-4.51, 10.75, 10.17], [0.91, 1.35, 10.48], [-0.26, 3.83, 10.55], [-1.82, 6.25, 10.17], [2.42, 3.54, 10.5]], "top_of_the_easiest_route_A": [[5.54, 6.32, 21.01], [5.15, 9.35, 21.0], [2.75, 7.55, 20.96], [4.5, 7.74, 21.07], [11.21, 1.06, 20.9], [6.91, 1.42, 20.9], [2.03, 9.16, 20.9], [-1.2, 10.26, 21.0], [5.16, 1.6, 20.96], [-4.02, 11.43, 21.01], [-2.27, 11.63, 21.07], [4.49, 4.95, 20.89], [0.19, 5.29, 20.89], [2.04, 1.4, 20.89], [-1.2, 2.49, 20.96], [-1.53, 5.52, 21.01], [9.48, 3.67, 21.0], [-2.23, 3.91, 21.07], [-2.25, 8.87, 20.9], [6.88, 9.14, 20.9], [8.8, 5.27, 20.9], [7.87, 1.4, 22.33], [1.57, 10.0, 22.33], [10.71, 0.25, 22.33], [8.96, 0.0, 22.29], [2.17, 6.68, 22.28], [6.59, 6.1, 22.42], [4.6, 10.22, 22.42], [1.18, 5.32, 22.3], [1.52, 2.25, 22.3], [4.01, 4.08, 22.3], [2.24, 3.88, 22.2], [-4.73, 10.64, 22.42], [-0.17, 10.3, 22.42], [4.7, 2.54, 22.28], [7.78, 9.15, 22.37], [8.34, 6.04, 22.37], [-2.68, 8.09, 22.37], [-4.48, 7.76, 22.28], [9.01, 2.75, 22.42], [-0.16, 2.42, 22.28], [-1.86, 6.54, 22.42], [-5.71, 11.63, 1.37], [-0.47, 2.35, 1.54], [-1.8, 4.59, 1.66], [-3.11, 6.84, 1.65], [-4.36, 9.4, 1.65], [3.65, 0.03, 1.66], [2.27, 2.32, 1.72], [0.87, 4.64, 1.72], [-0.51, 6.89, 1.37], [-1.77, 9.26, 1.48], [-0.43, 11.61, 1.4], [4.92, 2.31, 1.54], [3.58, 4.69, 1.72], [2.26, 6.99, 1.54], [0.9, 9.22, 1.62], [8.96, 0.0, 1.68], [7.53, 2.38, 1.62], [6.22, 4.76, 1.37], [4.87, 7.02, 1.66], [3.6, 9.34, 1.4], [11.73, 0.05, 1.62], [10.27, 2.33, 1.4], [8.9, 4.66, 1.48], [7.47, 7.04, 1.65], [6.3, 9.36, 1.48], [5.56, 6.34, 12.33], [5.15, 9.51, 12.35], [2.78, 7.49, 12.36], [4.55, 7.82, 12.39], [11.22, 1.2, 12.4], [6.76, 1.46, 12.41], [2.12, 9.07, 12.39], [-1.16, 10.12, 12.36], [5.07, 1.62, 12.37], [-4.02, 11.34, 12.29], [-2.23, 11.56, 12.4], [4.46, 4.99, 12.29], [0.12, 5.26, 12.28], [2.04, 1.31, 12.23], [-1.22, 2.58, 12.38], [-1.6, 5.56, 12.31], [9.3, 3.72, 12.34], [11.07, 3.95, 12.39], [-2.21, 8.78, 12.22], [6.84, 9.38, 12.45], [8.68, 5.31, 12.32], [7.86, 1.42, 13.69], [1.56, 10.02, 13.68], [10.66, 0.26, 13.7], [8.93, 0.02, 13.62], [2.24, 6.65, 13.77], [6.5, 6.35, 13.78], [4.64, 10.3, 13.8], [1.17, 5.26, 13.67], [1.54, 2.25, 13.65], [3.94, 4.09, 13.69], [2.21, 3.86, 13.57], [-4.48, 10.59, 13.79], [-0.18, 10.18, 13.77], [4.61, 2.49, 13.79], [7.89, 9.23, 13.78], [8.23, 6.2, 13.72], [-2.76, 7.98, 13.65], [-4.52, 7.81, 13.63], [8.87, 2.85, 13.76], [-0.19, 2.5, 13.76], [-2.05, 6.39, 13.76], [5.49, 6.35, 15.2], [5.16, 9.4, 15.2], [2.71, 7.57, 15.18], [4.46, 7.78, 15.16], [11.18, 1.06, 15.18], [6.92, 1.44, 15.18], [2.0, 9.18, 15.17], [-1.2, 10.22, 15.18], [5.18, 1.63, 15.2], [-3.98, 11.46, 15.2], [4.48, 0.01, 15.17], [4.46, 4.92, 15.16], [0.21, 5.32, 15.15], [2.0, 1.42, 15.14], [-1.21, 2.47, 15.18], [-1.54, 5.51, 15.18], [9.43, 3.71, 15.18], [11.18, 3.89, 15.15], [-2.25, 8.8, 15.14], [6.91, 9.22, 15.22], [8.72, 5.32, 15.17], [7.91, 1.43, 16.6], [1.52, 10.04, 16.6], [10.69, 0.21, 16.61], [8.94, 0.01, 16.59], [2.21, 6.73, 16.62], [6.48, 6.33, 16.64], [4.69, 10.24, 16.65], [1.18, 5.3, 16.59], [1.52, 2.28, 16.59], [3.98, 4.08, 16.6], [2.23, 3.89, 16.57], [-4.49, 10.62, 16.64], [-0.23, 10.2, 16.63], [4.7, 2.48, 16.63], [7.91, 9.19, 16.64], [8.24, 6.16, 16.61], [-2.74, 7.96, 16.59], [-4.49, 7.77, 16.6], [8.93, 2.86, 16.62], [-0.23, 2.45, 16.62], [-2.01, 6.36, 16.63], [5.52, 6.35, 18.09], [5.18, 9.37, 18.08], [2.72, 7.57, 18.06], [4.47, 7.76, 18.09], [11.2, 1.04, 18.05], [6.94, 1.45, 18.05], [1.99, 9.18, 18.05], [-1.21, 10.23, 18.08], [5.18, 1.62, 18.07], [-3.99, 11.45, 18.09], [4.47, 0.01, 18.09], [4.49, 4.92, 18.04], [0.21, 5.33, 18.04], [2.0, 1.42, 18.04], [-1.21, 2.47, 18.06], [-1.54, 5.5, 18.08], [9.44, 3.7, 18.07], [-2.25, 3.89, 18.08], [-2.23, 8.8, 18.04], [6.93, 9.21, 18.07], [8.72, 5.3, 18.05], [7.92, 1.43, 19.48], [1.52, 10.03, 19.48], [10.7, 0.19, 19.48], [8.95, 0.0, 19.51], [2.23, 6.73, 19.49], [6.5, 6.32, 19.53], [4.69, 10.22, 19.53], [1.2, 5.31, 19.47], [1.52, 2.27, 19.48], [3.99, 4.07, 19.48], [2.23, 3.88, 19.49], [-4.5, 10.6, 19.54], [-0.23, 10.22, 19.52], [4.7, 2.46, 19.5], [7.91, 9.18, 19.5], [8.26, 6.15, 19.5], [-2.73, 7.96, 19.49], [-4.48, 7.76, 19.52], [8.96, 2.85, 19.52], [-0.23, 2.46, 19.49], [-2.01, 6.36, 19.53], [-4.47, 10.88, 3.79], [0.9, 1.53, 3.78], [-0.46, 3.84, 3.83], [-1.77, 6.2, 3.79], [-3.09, 8.52, 3.74], [-1.77, 10.86, 3.8], [3.63, 1.55, 3.83], [2.25, 3.87, 3.88], [0.89, 6.22, 3.76], [-0.44, 8.51, 3.8], [0.89, 10.85, 3.79], [6.29, 1.53, 3.7], [4.95, 3.87, 3.76], [3.56, 6.24, 3.82], [2.26, 8.55, 3.69], [3.6, 10.85, 3.8], [8.97, 1.56, 3.78], [7.61, 3.88, 3.8], [6.25, 6.19, 3.78], [4.91, 8.54, 3.79], [6.29, 10.86, 3.81], [11.64, 1.55, 3.7], [10.31, 3.86, 3.8], [8.93, 6.18, 3.74], [7.61, 8.57, 3.74], [-3.11, 10.08, 5.95], [2.25, 0.77, 5.98], [0.88, 3.09, 6.02], [-0.42, 5.43, 5.96], [-1.78, 7.76, 5.98], [-0.44, 10.09, 5.98], [4.96, 0.77, 6.0], [3.6, 3.07, 6.02], [2.26, 5.44, 6.01], [0.91, 7.76, 5.98], [2.23, 10.07, 5.94], [7.65, 0.78, 5.94], [6.28, 3.07, 5.97], [4.93, 5.4, 5.95], [3.56, 7.77, 5.98], [4.92, 10.07, 5.97], [10.33, 0.75, 5.95], [8.98, 3.09, 5.97], [7.61, 5.4, 5.94], [6.27, 7.75, 5.94], [-5.82, 10.09, 5.96], [13.0, 0.76, 6.01], [11.66, 3.06, 5.98], [10.3, 5.42, 5.95], [-4.47, 7.75, 5.87], [-1.85, 9.32, 8.22], [3.56, -0.01, 8.19], [2.24, 2.3, 8.17], [0.91, 4.66, 8.16], [-0.44, 7.0, 8.15], [0.82, 9.3, 8.19], [6.33, 0.03, 8.14], [4.93, 2.32, 8.27], [3.6, 4.63, 8.16], [2.22, 6.96, 8.28], [3.54, 9.27, 8.15], [9.0, -0.02, 8.11], [7.68, 2.35, 8.17], [6.28, 4.61, 8.11], [4.92, 6.93, 8.09], [6.26, 9.24, 8.15], [4.98, 11.55, 8.2], [10.36, 2.28, 8.14], [9.01, 4.64, 8.16], [7.65, 6.94, 8.05], [-4.51, 9.26, 8.02], [0.92, -0.04, 8.19], [-0.41, 2.3, 8.27], [-1.75, 4.64, 8.09], [-3.16, 6.99, 8.12], [-0.7, 8.55, 10.53], [-1.62, 11.14, 10.33], [3.58, 1.69, 10.49], [2.25, 3.86, 10.3], [0.79, 6.2, 10.52], [2.05, 8.59, 10.37], [0.97, 10.91, 10.28], [6.48, 1.64, 10.38], [4.99, 3.92, 10.53], [3.46, 6.07, 10.52], [4.75, 8.36, 10.29], [3.64, 10.77, 10.38], [9.05, 1.52, 10.31], [7.7, 3.88, 10.4], [6.32, 6.16, 10.2], [6.34, 10.75, 10.39], [11.67, 1.38, 10.37], [10.49, 3.79, 10.3], [9.07, 6.07, 10.44], [-3.8, 10.07, 10.39], [0.97, 1.46, 10.43], [-0.28, 3.78, 10.52], [-1.82, 6.23, 10.16], [7.71, 8.38, 10.58]]}, "notes_on_the_results": {"doubts": ["For Bi as an interstitial, or on a site beside an interstitial Rh atom, at the interface: its highest hop along [-101] moves 5 atoms at once, by 12.4 Å in all, in a cell only 13.4 Å wide, so its barrier may depend on that width.", "For Bi as an interstitial, or on a site beside an interstitial Rh atom, at the interface: its highest hop along [1-21] moves 5 atoms at once, by 12.4 Å in all, in a cell only 13.4 Å wide, so its barrier may depend on that width."]}, "run_times": ["search for forms and paths on the learned potential PET-MAD, 23 runs (107 to 294 atoms): 2 to 7,517 s each on 8 vCPUs (AMD EPYC, AMD EPYC 9755, Intel Xeon).", "search for forms and paths on the learned potential PET-MAD, 3 runs (292 to 294 atoms): 108 to 26,913 s each on 16 vCPUs (AMD EPYC, Intel Xeon, Intel Xeon Platinum 8259CL).", "force constants on the learned potential PET-MAD, from which DFT's optimiser starts, 21 runs (292 to 294 atoms): 96 to 812 s each on 8 vCPUs (AMD EPYC, AMD EPYC 9755).", "r²SCAN relaxations of forms, paths and saddles in the DFT code, 24 runs (292 to 294 atoms): 13 to 332 s each on one H100.", "r²SCAN single point, with a search for lower electronic states, in the DFT code, 19 runs (107 to 294 atoms): 37 to 137 s each on one H100.", "PBEsol stresses of the perfect crystal, for its lattice, in the DFT code (1 atoms): 6 s on 16 vCPUs (AMD EPYC).", "PBEsol single point, with a search for lower electronic states, in the DFT code, 9 runs (107 to 294 atoms): 22 to 54 s each on one H100.", "RPBE stresses of the perfect crystal, for its lattice, in the DFT code (1 atoms): 5 s on 16 vCPUs (AMD EPYC).", "RPBE single point, with a search for lower electronic states, in the DFT code, 9 runs (107 to 294 atoms): 23 to 62 s each on one H100.", "r²SCAN single point, with a search for lower electronic states, in the DFT code (293 atoms): 112 s on one H200.", "PBEsol single point, with a search for lower electronic states, in the DFT code, 2 runs (108 to 293 atoms): 21 to 47 s each on one H200.", "RPBE single point, with a search for lower electronic states, in the DFT code, 2 runs (108 to 293 atoms): 22 to 56 s each on one H200.", "r²SCAN relaxations of forms, paths and saddles in the DFT code, 5 runs (107 to 108 atoms): 275 to 540 s each on 8 vCPUs (AMD EPYC 9755)."]}